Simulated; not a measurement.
{"formula": "MnNiRhIn", "space_group": "F-43m", "property": "plasma frequency and Fermi velocity", "method": {"name": "r²SCAN", "program": "The DFT code and BoltzTraP2 26.3.1", "known_error": "In our tests on 28 metals, its plasma frequencies missed the measured ones by 13% in the median and were mostly too high, most of all in the magnets Fe and FeSn, at 1.7 and 2.6 times the measured."}, "notes": ["BoltzTraP2 interpolated the bands from 120 irreducible k-points. The sums over the Fermi surface are at 300 K, without spin–orbit coupling. The plasma frequency is Drude's, unscreened. All electrons are taken to have one mean free path λ, which isn't calculated. Correlations that make electrons heavier are left out.", "These are the figures of the magnetic order that is given, and can change much with that order.", "The remaining notes are on the crystal's structure and ground state.", "r²SCAN can give a metal moments that are too large, or that the real one lacks, and can choose the wrong order."], "structure": {"cell": {"a": 6.161}, "sites": [["Mn", "4a", 0, 0, 0], ["Ni", "4c", 0.25, 0.25, 0.25], ["Rh", "4d", 0.75, 0.75, 0.75], ["In", "4b", 0.5, 0.5, 0.5]], "relaxed_in": "r²SCAN", "starting_structure": "a calculated one from the Open Quantum Materials Database"}, "values": {"plasma_frequency_eV": 5.69, "rms_fermi_velocity_1e5_m_per_s": 8.26, "resistivity_times_mean_free_path_1e-16_ohm_m2": 13.5, "spin_polarisation_of_current_percent": 84}, "ground_state": {"method": "r²SCAN", "program": "dft", "energy_above_hull_meV_per_atom": 40, "magnetic_order": "ferromagnetic"}, "notes_on_the_results": {"notes": ["The mean plasma frequency is 5.46 eV for the majority spin and 1.58 eV for the minority spin, which add in squares. In these sums the two spins have 0.18 and 0.08 states per eV and atom, with root-mean-square velocities of 9.55 and 4.13 × 10⁵ m/s. With one relaxation time, the current's spin polarisation is 84%, in favour of the majority spin."]}, "run_times": {"this_property": ["r²SCAN single point with band energies, 3 runs (4 atoms, 15×15×15 k-mesh, spin-polarised): from 38 s (bands at 56 k-points) to 71 s (bands at 320 k-points) on 4 vCPUs (Intel Xeon), summing to 2.5 min.", "BoltzTraP2, band interpolation and Boltzmann transport, 2 runs (4 atoms, 8 bands): 13 s (56 irreducible k-points) and 15 s (120 irreducible k-points) on 4 vCPUs (AMD EPYC).", "Together these used 12 vCPU-minutes."]}}